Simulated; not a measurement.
{"formula": "ZrSeSBr2", "space_group": "P-1", "property": "Bader charges", "method": {"name": "r²SCAN+rVV10, with Bader's analysis of the density", "program": "our DFT code", "known_error": "In our tests on over 100 crystals, our DFT code's and VASP's mean charges of an element differed by 0.01 e in the median, and by about 0.3 e at most, in perchlorates, where our DFT code's match a calculation with all the electrons."}, "notes": ["A Bader charge is not an oxidation state: in a salt it's usually smaller, and in an alloy it also counts how the atoms share the space.", "Our own script averages the atoms' charges, and gives any maximum of the density on a bond between two like atoms of a non-metal or metalloid to those atoms.", "The remaining notes are on the crystal's structure and ground state.", "The gap in r²SCAN+rVV10 is typically 20 to 30% too narrow, by our tests."], "structure": {"cell": {"a": 6.764, "b": 6.998, "c": 7.371, "alpha": 67.93, "beta": 66.68, "gamma": 61.13}, "sites": [["Zr", "2i", 0.1387, 0.2187, 0.0009], ["Se", "2i", 0.0739, 0.5824, 0.6713], ["S", "2i", 0.2353, 0.4738, 0.1041], ["Br", "2i", 0.1897, 0.9766, 0.7596], ["Br", "2i", 0.3978, 0.8549, 0.24]], "relaxed_in": "r²SCAN+rVV10", "starting_structure": "a calculated one from the Open Quantum Materials Database"}, "values": {"mean_charges_e": {"Zr": 2.09, "Se": -0.26, "S": -0.61, "Br": -0.61}, "mean_basin_volumes_Å3": {"Zr": 12.7, "Se": 29.8, "S": 25.8, "Br": 33.4}}, "ground_state": {"method": "r²SCAN+rVV10", "program": "our DFT code", "energy_above_hull_meV_per_atom": 11, "magnetic_order": "none"}, "run_times": {"this_property": ["Our DFT code, r²SCAN+rVV10 single point with Bader charges (10 atoms, 168 k-points): 24 s on 16 vCPUs (Intel Xeon)."]}}